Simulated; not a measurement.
{"formula": "GdGaGe2O7", "space_group": "P2_1/c", "property": "Bader charges", "method": {"name": "r²SCAN, with Bader's analysis of the density", "program": "our DFT code", "known_error": "In our tests on over 100 crystals, our DFT code's and VASP's mean charges of an element differed by 0.01 e in the median, and by about 0.3 e at most, in perchlorates, where our DFT code's match a calculation with all the electrons."}, "notes": ["A Bader charge is not an oxidation state: in a salt it's usually smaller, and in an alloy it also counts how the atoms share the space.", "Our own script averages the atoms' charges, and gives any maximum of the density on a bond between two like atoms of a non-metal or metalloid to those atoms.", "The remaining notes are on the crystal's structure and ground state.", "The gap in r²SCAN is typically 20 to 30% too narrow, by our tests.", "r²SCAN can choose the wrong magnetic order, or give one to a crystal that really has none."], "caution": "The crystal's structure or ground state is in some doubt; see the notes after the results.", "values": {"mean_charges_e": {"Gd": 2.27, "Ga": 2.03, "Ge": 2.48, "O": -1.32}, "mean_basin_volumes_Å3": {"Gd": 14.1, "Ga": 7.9, "Ge": 7.8, "O": 13.7}}, "structure": {"cell": {"a": 7.182, "b": 6.57, "c": 12.785, "beta": 117.65}, "sites": [["Gd", "4e", 0.2397, 0.1454, 0.4739], ["Ga", "4e", 0.2112, 0.1004, 0.7309], ["Ge", "4e", 0.2162, 0.6576, 0.4579], ["Ge", "4e", 0.2997, 0.5888, 0.7223], ["O", "4e", 0.011, 0.6616, 0.9231], ["O", "4e", 0.1509, 0.6881, 0.1868], ["O", "4e", 0.2103, 0.0526, 0.8736], ["O", "4e", 0.2172, 0.1109, 0.2805], ["O", "4e", 0.2557, 0.5008, 0.5793], ["O", "4e", 0.4115, 0.6726, 0.9801], ["O", "4e", 0.4286, 0.1225, 0.6903]], "relaxed_in": "r²SCAN", "starting_structure": "a calculated one from the Materials Project"}, "ground_state": {"method": "r²SCAN", "program": "our DFT code", "energy_above_hull_meV_per_atom": 2, "magnetic_order": "ferromagnetic", "kind_of_order_is_decided_in_this_method": false}, "notes_on_the_results": {"notes": ["The remaining notes are on the crystal's structure and ground state.", "The magnetic order is undecided, since the lowest states are too close to rank with confidence."]}, "run_times": {"this_property": ["Our DFT code, r²SCAN single point with Bader charges (44 atoms, 90 k-points, spin-polarised): 2.0 min on 16 vCPUs (AMD EPYC)."]}}